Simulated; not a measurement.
{"formula": "H3PO4", "space_group": "P2_1/c", "property": "relaxed structure and ground state", "method": {"name": "PBE", "program": "VASP 6.6.1", "in_general": "The crystal is relaxed with density functional theory in VASP, a plane-wave PAW code, using PBE, a GGA functional, with spin. DFT starts from a learned potential's guess (PET-MAD or PET-OMat) where that lies near the starting structure, and from the starting structure too where the guess goes far. A few collinear magnetic orders are tried wherever a moment survives, and the relaxation keeps the starting symmetry unless such an order lowers it. All this is at 0 K, for perfectly ordered crystals, without zero-point energy, spin–orbit coupling, a Hubbard U or long-range dispersion forces. VASP gives the energies, forces and stresses, and our own optimiser moves the atoms and the cell, with the stress corrected for the finite cutoff."}, "values": {"volume_Å3_per_atom": 11.49, "density_g_per_cm3": 1.77, "formation_energy_eV_per_atom": -1.529, "band_gap_eV": 5.91, "least_direct_gap_eV": 5.91, "magnetic_order": "none"}, "structure": {"cell": {"a": 6.007, "b": 4.836, "c": 12.752, "beta": 96.86}, "sites": [["H", "4e", 0.0058, 0.1205, 0.3172], ["H", "4e", 0.219, 0.0758, 0.9223], ["H", "4e", 0.3836, -0.002, 0.6732], ["P", "4e", 0.287, 0.6869, 0.8476], ["O", "4e", 0.1622, 0.0963, 0.3594], ["O", "4e", 0.2275, 0.6848, 0.2391], ["O", "4e", 0.2227, 0.6243, 0.4396], ["O", "4e", 0.4579, 0.1259, 0.6246]], "relaxed_in": "PBE", "starting_structure": "a calculated one from the Materials Project", "before_relaxation": {"space_group": "P2_1/c", "cell": {"a": 5.748, "b": 4.732, "c": 11.495, "beta": 95.8}, "sites": [["H", "4e", 0.0158, 0.1349, 0.3232], ["H", "4e", 0.2243, 0.0757, 0.9522], ["H", "4e", 0.3652, 0.0075, 0.6711], ["P", "4e", 0.2914, 0.6886, 0.8609], ["O", "4e", 0.1715, 0.1027, 0.3732], ["O", "4e", 0.2171, 0.6781, 0.2443], ["O", "4e", 0.2274, 0.6299, 0.4655], ["O", "4e", 0.4427, 0.1413, 0.618]]}}, "notes_on_the_results": {"notes": ["Relaxed H₃PO₄: space group P2_1/c, 32 atoms in the primitive cell, 11.49 Å³ per atom, 1.77 g/cm³", "Neighbours: H1 and H3 have 1 O at 1.02 to 1.03 Å, and face 1 O at 1.53 to 1.60 Å (O–H···O 170 to 174°). H2 has 1 O at 0.99 Å, and faces 1 O at 1.79 Å (O–H···O 164°). P has 4 O at 1.52 to 1.58 Å. O1, O3 and O4 have 1 H at 0.99 to 1.03 Å and 1 P at 1.56 to 1.58 Å. O2 has 1 P at 1.52 Å.", "The strongest bonds, judged by their lengths, form separate H₃PO₄ groups, and the shortest contact between those is H–O at 1.53 Å. Between atoms other than H it is O–O at 2.56 Å.", "Formation energy: −1.529 eV per atom, from H₂ molecules, black P (space group Cmce; measured enthalpies usually start from red P or else from white P, which lies higher) and O₂ molecules.", "Magnetism: no moments survive from a start with parallel spins.", "Band gap (PBE): 5.91 eV, direct, at Γ."]}, "run_times": {"this_calculation": ["The learned potential PET-MAD, first guess at the structure, which DFT may not use (32 atoms): 15 s on 4 vCPUs (Intel Xeon).", "VASP, PBE single point (32 atoms, 18 k-points, spin-polarised, light settings): 58 s on 32 vCPUs (AMD EPYC).", "The learned potential PET-OMat, finite-difference Hessian to precondition DFT's relaxation, 3 runs (32 atoms): 11 to 13 s each on 4 vCPUs (Intel Xeon), summing to 36 s.", "VASP, PBE relaxation, 3 runs (32 atoms): from 63 s (12 k-points, 3 steps) to 3.3 min (18 k-points, 10 steps) on 32 vCPUs (Intel Xeon), summing to 7.2 min.", "VASP, PBE single point with band energies (32 atoms, 32 k-points, bands at 75 k-points): 2.4 min on 32 vCPUs (Intel Xeon).", "Together these used 5.7 vCPU-hours."]}}